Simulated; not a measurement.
{"molecule": "Y(MeCp)2", "what": "The cross section and rate for the ionisation of bis(methylcyclopentadienyl)yttrium by electrons, with its polarisability, in the gas", "formula": "C12H14Y", "ligands": {"MeCp": "methylcyclopentadienyl"}, "about": "Each species is calculated as one molecule in vacuum, in its lowest form found. Molecules are chosen to fill series, and some have never been made.", "series": ["The ions of M(MeCp)2, in the gas", "The ions of YX2, in the gas", "The ions of Y(MeCp)ₙ, in the gas"], "method": {"structure": "The lowest form found of the neutral, a doublet, from starts that the learned potential OrbMol-v2 proposed. It was relaxed in ωB97X-D3(BJ), in PySCF.", "cross_section": "The binary-encounter-Bethe (BEB) model of Kim and Rudd (Phys. Rev. A 50, 3954), a formula with no fitted constant, on the binding and kinetic energies of Hartree–Fock orbitals from PySCF 2.15.1. Those are in def2-TZVP. The level with the largest share (87%) of the orbital that ωB97X-D3(BJ)'s ion lacks is moved to ωB97M-V's vertical ionisation energy, as is any that lies above that, and the others keep Hartree–Fock's energies, which are often too deep. The rates depend strongly on those levels, so they're rougher than the peak. It's the total over all the ions that a collision gives, but leaves out excitation followed by autoionisation. Orbitals of like energies are listed together. Atoms beyond Ne have that basis uncontracted, and SBKJC core potentials, after Huo and Kim (Chem. Phys. Lett. 319, 576). Ionisation from those cores is left out.", "on_G₀W₀'s_levels": "The same sum, on ωB97X-D3(BJ)'s orbitals in that basis, with their binding energies from PySCF's G₀W₀ (density-fitted, by analytic continuation), and with no level moved. Each estimates a band of the photoelectron spectrum, without spin–orbit coupling, though beyond about 20 eV a real band often breaks up into satellites. Levels that DFT puts deeper than 40 eV only keep DFT's energies, and are marked so. A level's make-up is Löwdin's, in the free atoms' orbitals. Each spin has levels of its own, which only roughly stand for the ion's multiplets.", "dipole_and_polarisability": "ωB97M-V without its VV10 term, in PySCF, with all electrons in x2c-TZVPPall and diffuse functions. The polarisability is the electronic part alone, from the dipole in small static fields."}, "checks_against_measurements": ["On 1 measured peak cross section of a transition metal's compound, BEB on Hartree–Fock's levels is off by 0.30 Å² (2.0%), but that is too few to judge. BEB on G₀W₀'s levels is off by 9.7%.", "The rates, and the cross sections away from the peak, aren't checked.", "On 23 measured first photoelectron bands of transition metals' compounds (mostly closed shells), G₀W₀ is off by a mean of 0.25 eV (2.6%) and at most 0.7 eV, which passes the limit of 5% that was set beforehand. Their deeper levels aren't checked.", "On 16 measured polarisabilities (of hydrides, halides, three metallocenes and OsO4), ωB97M-V is off by a mean of 0.31 Å³ (3.6%), which passes the limit of 6% that was set beforehand, as do its trends. It had no case like this one, so this counts as unchecked."], "vertical_ionisation_energy_eV": {"ωB97M-V": 4.58, "PBE0-D3(BJ)": 4.62, "r²SCAN-D4": 4.68, "B2GP-PLYP-D3(BJ)": 4.61}, "Hartree–Fock_orbitals_[binding_eV,kinetic_eV,electrons]": [[4.7, 11.1, 1, "moved to the ionisation energy"], [8.6, 29.7, 2], [8.9, 29.0, 4], [9.3, 28.2, 2], [13.6, 31.7, 4], [13.7, 35.7, 2], [14.2, 37.3, 4], [14.3, 28.6, 2], [14.9, 34.9, 8], [15.9, 25.8, 2], [15.9, 28.1, 4], [16.3, 24.1, 2], [18.5, 30.5, 4], [19.8, 33.1, 4], [20.3, 34.9, 4], [24.6, 39.4, 4], [26.2, 41.0, 4], [27.8, 37.8, 4], [31.6, 39.5, 4], [35.2, 35.5, 5], [35.9, 33.8, 1], [60.3, 24.3, 2], [305.7, 435.9, 24]], "BEB_cross_section_Å²": {"8 eV": 2.48, "10 eV": 4.2, "12 eV": 6.28, "15 eV": 9.08, "20 eV": 15.1, "30 eV": 23.7, "50 eV": 30.7, "70 eV": 31.8, "100 eV": 30.5, "200 eV": 23.8, "500 eV": 13.8, "1000 eV": 8.35}, "its_peak": {"eV": 69, "Å²": 31.8}, "BEB_rate_coefficient_for_Maxwellian_electrons_m³_per_s": {"kT = 2 eV": {"value": 6.5e-15, "with_the_methods'_highest_and_lowest_ionisation_energies": [6.1e-15, 6.5e-15]}, "kT = 3 eV": {"value": 2.2e-14, "with_the_methods'_highest_and_lowest_ionisation_energies": [2.1e-14, 2.2e-14]}, "kT = 5 eV": {"value": 7.7e-14, "with_the_methods'_highest_and_lowest_ionisation_energies": [7.5e-14, 7.7e-14]}, "kT = 10 eV": {"value": 2.7e-13, "with_the_methods'_highest_and_lowest_ionisation_energies": [2.7e-13, 2.7e-13]}}, "on_G₀W₀'s_levels": {"G₀W₀_levels_[binding_eV,kinetic_eV,electrons,make-up]": [[4.8, 15.2, 1, "48% Y 5s, 40% Y 4d"], [8.3, 31.4, 2, "88% C 2p"], [8.5, 30.7, 4, "87% C 2p"], [8.8, 29.9, 2, "84% C 2p"], [12.3, 30.8, 2, "85% C 2p"], [12.4, 36.4, 4, "73% C 2p, 25% H 1s"], [12.7, 38.1, 4, "87% C 2p"], [13.1, 32.5, 4, "75% C 2p"], [13.3, 35.2, 6, "72% C 2p, 24% H 1s"], [14.4, 29.5, 2, "62% C 2p, 32% H 1s"], [14.6, 26.2, 6, "67% C 2p, 26% H 1s"], [16.6, 32.4, 4, "63% C 2p, 21% H 1s"], [17.5, 32.5, 4, "53% C 2p, 25% H 1s"], [17.9, 35.5, 4, "52% C 2p, 23% C 2s"], [21.2, 40.3, 4, "46% C 2s, 30% C 2p"], [22.2, 41.6, 4, "54% C 2s, 30% C 2p"], [23.7, 38.4, 4, "56% C 2s, 23% C 2p"], [26.5, 39.9, 4, "62% C 2s, 20% C 2p"], [31.3, 35.3, 6, "94% Y 4p"], [53.2, 24.5, 2, "96% Y 4s", "DFT's"], [279.6, 435.4, 24, "99% C 1s", "DFT's"]], "BEB_cross_section_Å²": {"8 eV": 1.86, "10 eV": 3.82, "12 eV": 5.91, "15 eV": 9.96, "20 eV": 17.4, "30 eV": 27.6, "50 eV": 35.3, "70 eV": 36.4, "100 eV": 34.7, "200 eV": 26.9, "500 eV": 15.5, "1000 eV": 9.33}, "its_peak": {"eV": 67, "Å²": 36.4}, "BEB_rate_coefficient_for_Maxwellian_electrons_m³_per_s": {"kT = 2 eV": 5.5e-15, "kT = 3 eV": 2.1e-14, "kT = 5 eV": 8.1e-14, "kT = 10 eV": 3.1e-13}, "agreement": "Its first level, at 4.75 eV, is 4% above ωB97M-V's vertical ionisation energy. Its peak is 14% above that on Hartree–Fock's levels, and its rate at kT = 3 eV is 6% below theirs."}, "in_ωB97M-V": {"dipole_moment_D": 0.35, "mean_polarisability_Å³": 35.8}, "atoms_in_ωB97X-D3(BJ)_Å": "Y 0.000 0.000 0.000; C 1.797 -1.872 0.251; C 0.563 -2.562 0.124; C -0.067 -3.464 1.151; C 0.080 -2.323 -1.189; C 1.019 -1.505 -1.872; C 2.083 -1.226 -0.981; H 2.432 -1.868 1.139; H 0.259 -4.507 1.002; H -1.166 -3.449 1.085; H 0.217 -3.174 2.174; H -0.840 -2.733 -1.609; H 0.936 -1.158 -2.903; H 2.971 -0.633 -1.203; C 0.134 1.630 2.035; C 0.129 0.329 2.602; C 1.229 -0.285 3.426; C -1.142 -0.243 2.331; C -1.922 0.705 1.617; C -1.131 1.864 1.433; H 0.961 2.340 2.088; H 1.133 0.015 4.483; H 1.195 -1.384 3.392; H 2.223 0.038 3.080; H -1.470 -1.235 2.648; H -2.951 0.566 1.282; H -1.440 2.778 0.924", "run_times": ["ωB97X-D3(BJ) relaxations of a neutral species, with its vibrations, and its single points in four functionals and with spin–orbit coupling, and its ions at that structure, its Hartree–Fock orbitals and its dipole in small fields, in PySCF (27 atoms): 3,098 s on 16 vCPUs (AMD EPYC).", "ωB97X-D3(BJ) single points of a neutral and its cation, with the neutral's Hartree–Fock orbitals and G0W0 levels, in PySCF (27 atoms): 1,001 s on 16 vCPUs (AMD EPYC)."]}